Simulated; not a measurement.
{"defect": "a vacancy of O", "place": "3.9 Å into the amorphous SiO₂ from interface 2, Si(001) under SiO₂", "stack": "SiO₂ on Si(001)", "series": ["the O vacancy in a stack of SiO₂ on Si(001), by its depth at interface 2, Si(001) under SiO₂"], "model": "The clean cell has 258 atoms and is 12.2 × 12.2 Å in the plane. It repeats 18 Å of Si and 12 Å of amorphous SiO₂, with no vacuum. In the plane the Si has r²SCAN's lattice constant (a = 5.444 Å). The film is one small, fully bonded network of about 2.3 g/cm³, which stands in for the glass. The channel's atoms with one, two and three bonds to O number 2, 6 and 2 at interface 1, and 4, 5 and 2 at interface 2. The cell is one of 48 networks that were annealed by switching bonds under a model of springs, with six H atoms on chosen sorts of site. The learned potential PET-MAD relaxed the lowest, and r²SCAN chose among eight for a low energy, a clean gap, a small field in the channel and a usual density. The cell was aged until 47 anneals and pushes with PET-MAD proposed nothing that r²SCAN put 0.01 eV lower. r²SCAN then relaxed its atoms and its period. A real interface has many local structures, and this is only one.", "method": "Plane-wave PAW DFT in our DFT code, with waves that fade out about a cutoff of 510 eV and end at 561, the one k-point (¼, ¼, ¼) and 0.01 eV of Gaussian smearing. The meta-GGA r²SCAN and the screened hybrid HSE06 each relaxed all the atoms, at a fixed lattice. The learned potential PET-MAD, which knows no charge, relaxed 48 starts near this site and proposed 14 forms. Rough neutral single points, and then the relaxed states' orbitals, suggested which charges could be stable with the Fermi level between about -1.6 and 2.7 eV on HSE06's scale below. No charge past ±4 was tried, nor past ±2 in a cell that differs from the clean one only by an O atom or an added H. r²SCAN relaxed the likeliest forms, and some that were built by rule, with the charge +2, +1, 0 or −2. In each charge that it held, it also relaxed any new form among the lowest two that another learned potential found from those forms and 32 or more distortions. That search had two rounds, whose starts and forms are counted together, repeats included. The second had more and other distortions, and handed up to twice as many forms to r²SCAN. HSE06 relaxed the lowest of them and further starts, with the charge 0. Each charge's lowest state was then solved again, in every functional, with a free spin and a search for lower electronic states. A charge counts only if it stays at the defect. Its periodic images are removed by this study's own solution of Komsa and Pasquarello's model, with a Gaussian charge and a fitted dipole between layers of calculated permittivity, lined up at the far atoms. As a check, HSE06 relaxed each state again in a cell of twice the area, without that search. A layer's band edges are calculated apart, in the same functional on a k-mesh, and lined up by the potential at its inner atoms. They are the bulk material's, and lack a thin layer's confinement, though a monolayer's are those of the lone sheet. A crystal's have r²SCAN's shift from spin–orbit coupling, which nothing else has, and a glass's lie in the tails of its bands. No energy has vibrations or temperature.", "known_errors": "Against 10 measured levels of dangling bonds at Si and SiC under SiO₂, HSE06 was 0.58 eV off on average (28% of the gap). That failed our check, as it did no better between like cases than predicting no change. On Si its +1/0 levels were on average 0.31 eV too low (28%), and its 0/−1 levels 0.13 eV too high (12%). On SiC those of a C adatom over a second-layer C, which may not be the measured centre, were 2.01 eV too high (62%). Against 46 measured levels of main-group defects in bulk crystals, placed in the middle of such stacks' channels, HSE06 gave a value for 43, and was 0.13 eV off on average (7% of the gap). That missed our marks, but beat predicting no change between like cases. Against 24 measured levels of transition metals placed likewise, HSE06 was 0.18 eV off on average (13% of the gap). That passed our check. Against 9 measured levels in insulators, which are less surely assigned, HSE06 gave a value for 7, and was 0.54 eV off on average (8% of the insulator's calculated gap), mostly too low. That missed our marks, but beat predicting no change between like cases. Against 36 measured valence offsets at insulators, HSE06 was 0.73 eV off on average (36% of their size), mostly too low. That missed our marks, but beat predicting no change between like cases. HSE06's isotropic hyperfine couplings were a median of 22% from 9 measured ones. That missed our marks, but beat predicting no change between like cases. This stack's HSE06 barrier for holes from Si into amorphous SiO₂, as a mean over its interfaces, is 0.74 eV (17%) under the median of 4 laboratories' measurements. This stack's HSE06 barrier for electrons from the valence edge of Si into amorphous SiO₂, as a mean over its interfaces, is 0.49 eV (12%) under the median of 2 laboratories' measurements. A 4×4 k-mesh moved r²SCAN's formation energies of seven defects by up to 0.03 eV (about 1%) in a stack on Si that is 12 Å wide, and a Si vacancy's by 0.18 eV (about 5%) in one of 11 Å. The search for forms had one round unless the method says two, and it can miss a lower one, above all in a glass. After one round, a harder search put some charge over 0.1 eV lower in r²SCAN in 18 of 70 random defects, by 0.55 eV on average (19% of those formation energies) and up to 1.3. After two, a third round did so in 8 of 50 others, by 0.47 eV on average (23% of those formation energies) and up to 1.0. A state with fewer than two unpaired electrons had our DFT code's light search for lower electronic states, and its standard one lowered none of 180 such states. In 139 defects, VASP's r²SCAN levels on the same structures differed by 0.02 eV on average (0.8% of the first layer's HSE06 gap).", "notes": ["Other charges were tried only in r²SCAN, which gave none that HSE06 took up. This cell can't show a shallow level.", "The defect may have further levels in its own layer's wider gap, since a charge whose orbital lies in the bands of Si can't be kept on it here."], "conventions": "Edges, levels and orbitals count from each functional's own valence edge of Si, where that layer comes nearest to the defect. A formation energy has the Fermi level there, and exchanges atoms with O₂ molecules. Atoms keep their numbers in the clean stack. The near atoms' places count from the defect's centre, with z across the layers. Each is at its periodic image nearest that, so a bond may cross the cell's edge. An IAO charge is an atom's charge in our DFT code's intrinsic atomic orbitals.", "the_site_in_the_clean_stack_in_HSE06": {"atoms": [{"atom": "O228", "bonds_angstrom": ["Si 1.596", "Si 1.597"], "bond_angles_degrees": [178.4], "iao_charge": -0.92}], "distances_between_its_neighbours_angstrom": [3.19]}, "band_edges_eV": {"HSE06": {"Si": {"valence": 0.0, "conduction": 1.13}, "amorphous SiO₂": {"valence": -3.79, "conduction": 3.68}}, "HISS": {"Si": {"valence": 0.0, "conduction": 1.41}, "amorphous SiO₂": {"valence": -4.3, "conduction": 4.24}}, "TASK": {"Si": {"valence": 0.0, "conduction": 1.0}, "amorphous SiO₂": {"valence": -3.59, "conduction": 4.91}}, "r²SCAN": {"Si": {"valence": 0.0, "conduction": 0.76}, "amorphous SiO₂": {"valence": -3.2, "conduction": 3.16}}, "G₀W₀ from HSE06, in the bulk crystal, on HSE06's scale, with no like correction to the defect's levels": {"known_error": "G₀W₀'s edges aren't shown to be better than the hybrids'. It has no vertex terms or vibrations, its gap of Si is 1.41 eV, or 26% over the 1.12 measured at room temperature, and a start from r²SCAN made seven crystals' gaps 6 to 15% narrower.", "Si": {"valence": -0.55, "conduction": 0.86}}}, "lowest held charges as the Fermi level rises through the gap of Si": {"HSE06": ["0"], "HISS": ["0"], "TASK": ["0"], "r²SCAN": ["0"]}, "charge_states": [{"charge": "0", "formation_energy_eV": {"HSE06": 5.52, "HISS": 5.97, "r²SCAN": 5.63}, "in_HSE06": {"net_spin_moment_mu_B": 0, "atoms": [{"atom": "Si175", "bonds_angstrom": {"O246": 1.624, "O186": 1.631, "O244": 1.633, "Si160": 2.48}, "bond_angles_degrees": [102.5, 103.5, 110.7, 112.1, 112.6, 114.5], "iao_charge": 1.39, "iao_charge_in_the_clean_stack": 1.84}, {"atom": "Si160", "bonds_angstrom": {"O205": 1.617, "O191": 1.635, "O235": 1.641, "Si175": 2.48}, "bond_angles_degrees": [104.2, 104.3, 107.7, 109.7, 113.0, 117.2], "iao_charge": 1.4, "iao_charge_in_the_clean_stack": 1.84}], "distances_across_the_defect_angstrom": {"Si175–Si160": 2.48}, "new_bonds_angstrom": {"Si160–Si175": 2.48}, "largest_move_of_a_host_atom_angstrom": {"within 5 Å": 0.37, "beyond": 0.21}, "included_correction_for_periodic_images_eV": 0.0, "near_atoms_angstrom": {"Si160": [-0.56, -0.37, 1.04], "Si175": [0.61, 0.4, -1.0], "O191": [-1.44, -1.71, 0.7], "O205": [-1.57, 0.74, 1.65], "O186": [-0.16, 0.05, -2.4], "O246": [2.05, -0.32, -1.21], "O244": [0.99, 1.99, -0.93], "O235": [0.37, -0.82, 2.32], "O179": [0.55, -3.26, 0.16], "Si168": [3.28, -0.52, -0.2], "Si170": [-0.97, -3.26, 0.69], "O224": [2.93, -1.98, 0.46], "O233": [3.39, 0.8, 0.77], "Si174": [-1.69, 2.12, 2.47], "O187": [-1.61, 3.25, 1.34], "Si154": [2.14, -3.32, -0.06], "Si146": [1.87, 2.95, -1.9]}}, "change of HSE06's formation energy in a cell of twice the area, eV": 0.02}], "to_add_to_HSE06's_formation_energies_eV": {"with O from amorphous SiO₂ that is in equilibrium with the element Si": -4.29}, "charges_tried_and_not_held": {"r²SCAN": {"+2": "a hole lay in the stack's own filled states, wholly or in part", "−2": "the charge or a change of bonds went elsewhere in the stack"}}, "agreement_of_the_functionals": {"formation_energies_of_one_sign": "1 of 1"}, "run_times": ["r²SCAN relaxation in our DFT code, 10 runs (257 to 258 atoms): 66 to 738 s each on 16 vCPUs (AMD EPYC, Intel Xeon).", "search of the defect's forms with the learned potential PET-MAD, 2 runs (257 atoms): 303 to 566 s each on 16 vCPUs (AMD EPYC).", "r²SCAN single point with a search for lower states in our DFT code, 2 runs (257 to 258 atoms): 119 to 276 s each on 16 vCPUs (AMD EPYC, Intel Xeon).", "r²SCAN rough single points on the proposed forms in our DFT code, 2 runs (257 atoms): 72 to 100 s each on 16 vCPUs (AMD EPYC, Intel Xeon).", "relaxations with a learned potential, and not DFT, 2 runs (257 atoms): 8 to 13 s each on one shared H100.", "HSE06 relaxation in our DFT code (258 atoms): 20 s on one H100.", "HSE06 single point with a search for lower states in our DFT code, 2 runs (257 to 258 atoms): 34 to 35 s each on one H200.", "HSE06 relaxation in our DFT code, 3 runs (257 to 516 atoms): 15 to 38 s each on one H200.", "HISS single point with a search for lower states in our DFT code, 2 runs (257 to 258 atoms): 60 to 85 s each on one H200.", "TASK single point with a search for lower states in our DFT code, 2 runs (257 to 258 atoms): 103 to 293 s each on 16 vCPUs (AMD EPYC, Intel Xeon)."]}